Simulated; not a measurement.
{"formula": "Cs2Np2SnSe6", "space_group": "C2/m", "property": "altermagnetism and spin splitting", "method": {"name": "r²SCAN+rVV10", "program": "dft", "known_error": "Its classing of a given order agreed with a second analysis for all 137 antiferromagnets in our tests, so it is as sure as the calculated order and structure."}, "notes": ["These values belong to the calculated collinear order, which may well not be the real one, and another order would have others.", "The values leave out spin–orbit coupling.", "The remaining notes are on the crystal's structure and ground state.", "A partly filled 5f shell has several states in r²SCAN, and a calculation can end in one that is up to 0.1 eV per atom above the lowest, with another gap and another ranking of the magnetic orders.", "The moments on neptunium are the spins alone, without the orbital moment, which opposes the spin and is usually as large or larger. The real moments on neptunium, and their order, may be quite different, or they may vanish.", "r²SCAN puts the filled 5f levels of neptunium too high and the empty ones too low, so the real gap may be much wider than r²SCAN's.", "r²SCAN+rVV10 can choose the wrong magnetic order, or give one to a crystal that really has none."], "caution": "The crystal's structure or ground state is in some doubt; see the notes after the results.", "structure": {"cell": {"a": 7.301, "b": 12.658, "c": 8.729, "beta": 105.3}, "sites": [["Cs", "4g", 0, 0.1613, 0], ["Np", "4h", 0, 0.3336, 0.5], ["Sn", "2c", 0, 0, 0.5], ["Se", "4i", 0.2887, 0, 0.3154], ["Se", "8j", 0.2314, 0.173, 0.6838]], "relaxed_in": "r²SCAN+rVV10", "starting_structure": "a calculated one from the Alexandria database"}, "values": {"is_altermagnet": false, "largest_spin_moment_within_a_sphere_μB": 3.1}, "ground_state": {"method": "r²SCAN+rVV10", "program": "dft", "energy_above_hull_meV_per_atom": 37, "magnetic_order": "antiferromagnetic"}, "notes_on_the_results": {"notes": ["In the calculated order, spins are opposed in all of the Np–Np pairs at 4.22 Å. The real crystal's pattern can be another.", "It isn't an altermagnet, since a translation takes one spin's atoms to the other's, which makes the two spins' bands the same at every k-point. None of the orders that were searched is one.", "The remaining notes are on the crystal's structure and ground state.", "Relaxing the crystal in its magnetic order failed or led to another order, so its structure is not its own minimum."]}}